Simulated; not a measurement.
{"formula": "C18H17N3", "space_group": "P-1", "property": "Bader charges", "method": {"name": "r²SCAN+rVV10, with Bader's analysis of the density", "program": "our DFT code", "known_error": "In our tests on over 100 crystals, our DFT code's and VASP's mean charges of an element differed by 0.01 e in the median, and by about 0.3 e at most, in perchlorates, where our DFT code's match a calculation with all the electrons."}, "notes": ["Sites are numbered by element in the order of the structure's list, and are given only where an element's atoms differ by 0.05 e or more.", "A Bader charge is not an oxidation state: in a salt it's usually smaller, and in an alloy it also counts how the atoms share the space.", "Our own script averages the atoms' charges, and gives any maximum of the density on a bond between two like atoms of a non-metal or metalloid to those atoms."], "caution": "The crystal's structure or ground state is in some doubt; see the notes after the results.", "structure": {"cell": {"a": 8.429, "b": 9.398, "c": 9.498, "alpha": 90.21, "beta": 70.42, "gamma": 87.38}, "sites": [["C", "2i", 0.0055, 0.097, 0.1475], ["C", "2i", 0.0272, 0.0046, 0.7475], ["C", "2i", 0.0437, 0.8084, 0.3964], ["C", "2i", 0.0627, 0.3621, 0.3417], ["C", "2i", 0.0765, 0.6958, 0.9763], ["C", "2i", 0.0969, 0.9022, 0.2817], ["C", "2i", 0.1021, 0.6218, 0.553], ["C", "2i", 0.1225, 0.8031, 0.8704], ["C", "2i", 0.1551, 0.7057, 0.4276], ["C", "2i", 0.1989, 0.596, 0.9857], ["C", "2i", 0.2064, 0.5114, 0.5818], ["C", "2i", 0.2801, 0.9085, 0.1904], ["C", "2i", 0.3293, 0.6862, 0.3177], ["C", "2i", 0.3633, 0.607, 0.8902], ["C", "2i", 0.3984, 0.7182, 0.7892], ["C", "2i", 0.4011, 0.8297, 0.2573], ["C", "2i", 0.4232, 0.9176, 0.3844], ["C", "2i", 0.4265, 0.1957, 0.8631], ["H", "2i", 0.0534, 0.3086, 0.9508], ["H", "2i", 0.0889, 0.1883, 0.5356], ["H", "2i", 0.1334, 0.1123, 0.0751], ["H", "2i", 0.1578, 0.0162, 0.6791], ["H", "2i", 0.167, 0.5112, 0.0658], ["H", "2i", 0.2981, 0.8642, 0.0786], ["H", "2i", 0.3129, 0.0202, 0.1739], ["H", "2i", 0.3027, 0.9455, 0.4708], ["H", "2i", 0.3209, 0.6202, 0.2251], ["H", "2i", 0.3406, 0.2532, 0.8164], ["H", "2i", 0.3745, 0.0928, 0.9019], ["H", "2i", 0.414, 0.6286, 0.3657], ["H", "2i", 0.4333, 0.2563, 0.9593], ["H", "2i", 0.4634, 0.5317, 0.8921], ["H", "2i", 0.4866, 1.015, 0.3418], ["H", "2i", 0.5007, 0.8566, 0.4371], ["H", "2i", 0.4737, 0.2711, 0.2865], ["N", "2i", 0.1973, 0.3504, 0.2542], ["N", "2i", 0.2827, 0.814, 0.7786], ["N", "2i", 0.2876, 0.4179, 0.6061]], "relaxed_in": "r²SCAN+rVV10", "starting_structure": "a measured one from the Crystallography Open Database"}, "values": {"mean_charges_e": {"C": 0.17, "H": 0.05, "N": -1.27}, "charges_of_unlike_sites_e": {"C1": -0.05, "C2": -0.02, "C3": -0.02, "C4": 0.93, "C5": -0.05, "C6": -0.01, "C7": 0.2, "C8": 0.55, "C9": 0.03, "C10": -0.04, "C11": 0.94, "C12": 0.0, "C13": 0.0, "C14": -0.04, "C15": 0.58, "C16": 0.1, "C17": -0.03, "C18": -0.03, "H1": 0.07, "H2": 0.07, "H3": 0.07, "H4": 0.08, "H5": 0.09, "H6": 0.04, "H7": 0.03, "H8": 0.0, "H9": 0.04, "H10": 0.03, "H11": 0.0, "H12": 0.06, "H13": 0.01, "H14": 0.06, "H15": 0.03, "H16": 0.02, "H17": 0.09}, "mean_basin_volumes_Å3": {"C": 9.7, "H": 6.6, "N": 20.9}}, "ground_state": {"method": "r²SCAN+rVV10", "program": "our DFT code", "energy_above_hull_meV_per_atom": 211, "magnetic_order": "none"}, "notes_on_the_results": {"notes": ["The remaining notes are on the crystal's structure and ground state.", "In our tests on crystals of molecules, so narrow a gap in r²SCAN+rVV10 was typically 25 to 40% narrower than HSE06's, which may itself be too narrow."]}, "run_times": {"this_property": ["Our DFT code, r²SCAN+rVV10 single point with Bader charges (76 atoms, 64 k-points): 57 s on 16 vCPUs (Intel Xeon)."]}}